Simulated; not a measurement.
{"formula": "La2IrPd3Si4", "space_group": "P-4m2", "property": "orbital make-up of the electronic states", "method": {"name": "r²SCAN, with Löwdin's projections of the states", "program": "our DFT code", "known_error": "In our tests on 61 crystals, our DFT code and VASP agreed within 0.05 eV on a centre and 1 point on a share nine times in ten, but another choice of orbitals often changes a share by 10 to 60% of itself, and typically moves a centre by 0.1 eV, or by 0.3 for an early metal's d and 0.7 for a metal's p."}, "notes": ["Our DFT code projects the states on free atoms' orbitals, made orthogonal by Löwdin's method, and our own script averages over energy, so counts and shares are approximate.", "A shell's centre is the mean energy of the middle 80% of its filled states, over all its element's atoms, and its marks are the means around their 10% and 90% points. Its count includes its share of the bonds, so a formally empty shell has one too.", "Energies are from the Fermi level, and states are counted down to −12 eV, or −17 for La 5d and Si 3p. A shell may have gaps between its marks, so its centre is a mean and needn't be a level. Weight in a distant band can pull a mark far out, and the centre too.", "Densities of states are of both spins, and are converged to about 5%, except beside narrow peaks and in dips. Those at the Fermi level are averaged over about 0.1 eV, so beside a steep edge they take in its tail.", "The rest of the states lies in shells that aren't named, such as most elements' outer s, or in no orbital, as between the atoms. Most metals' empty p shells aren't projected on, so their neighbours' counts and shares take in part of that weight.", "The d shell of La is wide enough to take in part of the neighbours' states, so its weight in the filled states and at the Fermi level can be too high.", "The f shell of La is empty in the free atom, so its count is mixed in from other states, and its weight in the filled states and at the Fermi level depends much on the projection.", "These states are calculated without spin–orbit coupling, which would split Ir 5d."], "structure": {"cell": {"a": 4.24, "c": 10.079}, "sites": [["La", "2g", 0, 0.5, 0.256], ["Ir", "1a", 0, 0, 0], ["Pd", "1b", 0.5, 0.5, 0], ["Pd", "2g", 0, 0.5, 0.6233], ["Si", "1c", 0.5, 0.5, 0.5], ["Si", "1d", 0, 0, 0.5], ["Si", "2g", 0, 0.5, 0.8754]], "relaxed_in": "r²SCAN", "starting_structure": "a calculated one from the Alexandria database"}, "values": {"filled_shells": {"La 5d": {"electrons_per_atom": 2.2, "centre_eV": -2.79, "lower_mark_eV": -7.9, "upper_mark_eV": -0.4}, "La 4f": {"electrons_per_atom": 0.2, "centre_eV": -2.22, "lower_mark_eV": -5.8, "upper_mark_eV": -0.3}, "Ir 5d": {"electrons_per_atom": 8.1, "centre_eV": -3.26, "lower_mark_eV": -5.6, "upper_mark_eV": -1.3}, "Pd 4d": {"electrons_per_atom": 9.2, "centre_eV": -4.21, "lower_mark_eV": -5.9, "upper_mark_eV": -2.4}, "Si 3p": {"electrons_per_atom": 2.8, "centre_eV": -3.58, "lower_mark_eV": -6.7, "upper_mark_eV": -0.7}}, "states_at_the_fermi_level_per_eV_per_atom": 0.51, "mean_states_per_eV_per_atom_in_ranges_from_the_fermi_level": {"−1.5 to 0 eV": 0.49, "−0.3 to 0 eV": 0.48, "0 to 0.3 eV": 0.54, "0 to 1.5 eV": 0.42}, "shares_at_the_fermi_level_percent": {"Si 3p": 28, "La 5d": 28, "Ir 5d": 17, "Pd 4d": 15, "La 4f": 3, "the rest": 9}, "states_at_the_fermi_level_per_eV_per_atom_of_its_element": {"La 5d": 0.7, "La 4f": 0.076, "Ir 5d": 0.88, "Pd 4d": 0.25, "Si 3p": 0.36}}, "ground_state": {"method": "r²SCAN", "program": "our DFT code", "energy_above_hull_meV_per_atom": 42, "magnetic_order": "none"}, "notes_on_the_results": {"notes": ["Within 1.5 eV of the Fermi level the density of states, per eV and atom and averaged over about 0.1 eV, is highest (0.56) at +0.20 eV. Within 1.5 eV of the Fermi level it is lowest (0.35) at +1.20 eV."]}, "run_times": {"this_property": ["Our DFT code, r²SCAN single point with density of states (10 atoms, 324 k-points, 1,792-point k-mesh for the density of states): 32 s on 16 vCPUs (AMD EPYC)."]}}